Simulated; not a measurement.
{"formula": "Zr3Rh7Si4", "space_group": "C2/m", "property": "core-level shift in X-ray photoemission", "of": {"line": "Zr 3d", "reference": "zirconium, in space group 194"}, "method": {"name": "r²SCAN without spin–orbit coupling, with a core electron lifted to the Fermi level on one atom in a supercell of 42 atoms, and the valence electrons relaxed (ΔSCF). Our own script subtracts the reference crystal's result", "program": "VASP 6.6.1", "known_error": "In our tests on 43 lines of metals it missed the measured shifts by 0.3 eV on average, and Pd's and Pt's in intermetallics were about 0.6 too high."}, "notes": ["The sites of Zr are numbered as the structure lists them, and a value without a site is the mean over its atoms.", "A positive shift is a higher binding energy than the reference's. The initial-state part is from the level's depth in the ground state, and the screening part is positive where the hole is screened less well than in the reference. Satellites, vibrations and surfaces are left out.", "The level's depth is from the crystal's own cell, and the screening part from two runs of the supercell with the same settings, with the hole and without. There the hole's atom is a species of its own, and the others may have softer PAW files.", "The reference was calculated at its measured structure."], "values": {"binding_energy_from_the_fermi_level_eV": 179.57, "binding_energy_shift_eV": 0.77, "initial_state_part_eV": 0.67, "screening_part_eV": 0.1, "binding_energy_from_the_fermi_level_by_site_eV": {"Zr1": 179.66, "Zr2": 179.53}, "binding_energy_shift_by_site_eV": {"Zr1": 0.86, "Zr2": 0.73}, "initial_state_part_by_site_eV": {"Zr1": 0.92, "Zr2": 0.54}, "screening_part_by_site_eV": {"Zr1": -0.06, "Zr2": 0.19}, "counted_from": "the Fermi level", "reference_counted_from": "the Fermi level"}, "structure": {"cell": {"a": 14.673, "b": 3.893, "c": 8.95, "beta": 124.12}, "sites": [["Zr", "2a", 0, 0, 0], ["Zr", "4i", 0.3288, 0, 0.335], ["Rh", "2c", 0, 0, 0.5], ["Rh", "4i", 0.1652, 0, 0.4273], ["Rh", "4i", 0.3045, 0, 0.9583], ["Rh", "4i", 0.4937, 0, 0.7211], ["Si", "4i", 0.1118, 0, 0.8352], ["Si", "4i", 0.3345, 0, 0.7282]], "relaxed_in": "r²SCAN", "starting_structure": "a calculated one from the Alexandria database"}, "ground_state": {"method": "r²SCAN", "program": "our DFT code", "energy_above_hull_meV_per_atom": 0, "magnetic_order": "none"}, "run_times": {"this_property": ["VASP, r²SCAN ground state with its core levels, 2 runs: 45 s (2 atoms, 5,733 k-points) and 10 min (14 atoms, 432 k-points) on 16 vCPUs (AMD EPYC).", "VASP, r²SCAN ΔSCF core-level binding energy from a ground state and a core-hole run, 3 runs: from 9.2 min (36 atoms, 48 k-points) to 9.6 min (42 atoms, 45 k-points) on 16 vCPUs (AMD EPYC), summing to 28 min.", "Together these used 10 vCPU-hours.", "Its runs, timed or not, include those on its reference."]}}